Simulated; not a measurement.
{"reaction": "AlMe2(Me-amd) → AlMe(Me-amd) + Me", "what": "Loss of Me from (N,N'-dimethylacetamidinato)dimethylaluminium as a radical, in the gas", "ligands": {"Me": "methyl", "Me-amd": "N,N'-dimethylacetamidinato"}, "about": "Each species is calculated as one uncharged molecule in vacuum, in its lowest form found, whatever its form in a real solid, liquid or vapour. Molecules are chosen to fill series, and some have never been made.", "series": ["Loss of Me from MMe2(Me-amd) as a radical, in the gas", "Loss of Me from AlMe2Z as a radical, in the gas"], "method": {"program": "The DFT code, in Gaussian basis sets, with all electrons and scalar relativity (X2C).", "structures": "Shapes, conformers and spins were searched with the learned potential OrbMol-v2. The lowest few of each spin were then relaxed in PBE0-D3(BJ), which also gave the harmonic vibrations. That used x2c-TZVPPall on C and H, and the energies' basis on other atoms.", "energies": "Single points on those structures, each with a search for lower electronic states, in x2c-TZVPPall (quadruple zeta from K on) with added diffuse functions, and with no counterpoise correction. Open shells are unrestricted, and so is a singlet where that lowers it. Each species has the spin that is lowest in ωB97M-V, which is the main method. ωB97M(2) is a double hybrid.", "CCSD(T)": "On restricted Hartree–Fock orbitals, in x2c-TZVPPall, plus MP2's change on going to x2c-QZVPPall with added diffuse functions. Hf to Hg instead have cc-pwCVTZ-PP and cc-pwCVQZ-PP, with core potentials. The valence is correlated, with any shells just under it, and the rest is frozen. It isn't extrapolated to a complete basis.", "thermal_terms": "An ideal gas at 1 bar, of rigid rotors with PBE0-D3(BJ)'s unscaled harmonic vibrations. The entropy of modes under about 100 cm⁻¹ is damped by Grimme's formula. Only one conformer counts, so entropies and free energies of floppy molecules are rough. All the methods share these terms, and the spin–orbit shift.", "charges_and_bond_orders": "Intrinsic charges and spin populations come from the DFT code's own form of intrinsic atomic orbitals, and bond orders are Wiberg–Mayer indices in similar orbitals.", "spin_orbit_coupling": "Only degenerate radicals' first-order lowering is counted, from their PBE0 orbitals, or for a free atom from the DFT code's built-in PBE atom."}, "check_against_measurements": "This reaction counts as unchecked, as the check had too few cases like it. On 36 measured main-group bond enthalpies (nearly all to H, halogens or alkyls, and none of them to Ga or In), ωB97M-V is off by a mean of 10 kJ/mol (3.1%), and passes the marks that were set beforehand.", "check_of_the_search": "Of 139 random reactions that were searched again, with 2.5 times the effort and other random starts, 0 of 263 species and 2 of 32 saddles came out over 4 kJ/mol lower. The largest fall in a barrier was 41 kJ/mol (13%). The reaction enthalpies moved by a mean of 0.1 kJ/mol (0.04%). That leaves out 1 whose repeat hadn't ended.", "products_less_reactants": {"enthalpy_at_298_K_kJ_per_mol": {"ωB97M-V": 370.6, "PBE0-D3(BJ)": 343.0, "r²SCAN-D4": 328.5, "ωB97M(2)": 362.1, "CCSD(T)": 353.9}, "agreement": "The 5 values agree on its sign. They span 42 kJ/mol, or 11% of ωB97M-V's.", "its_parts_kJ_per_mol": {"ωB97M-V electronic energy": 382.7, "spin–orbit shift": 0.0, "PBE0-D3(BJ) zero-point energy": -16.0, "heating to 298 K": 3.9}, "PBE0-D3(BJ)_entropy_at_298_K_J_per_mol_K": 160, "ωB97M-V_Gibbs_energy_at_1_bar_kJ_per_mol": {"298 K": 323, "500 K": 289, "700 K": 256}, "D3(BJ)_dispersion's_part_of_PBE0's_value_kJ_per_mol": 8.2}, "the_broken_bond_in_PBE0-D3(BJ)": {"ligand": "Me", "distances_Å": {"Al–C": 1.963}, "bond_order": 0.79, "relaxed_force_constant_N_per_m": 222, "ligand's_intrinsic_charge_e": -0.42, "ligand's_Bader_charge_e": -0.78, "electronic_energy_to_part_the_unrelaxed_fragments_kJ_per_mol": 396, "their_relaxation_afterwards_kJ_per_mol": {"the rest": -1, "the ligand": -40}}, "ceilings_on_the_rate": {"method": "A rough ceiling, as no path was searched: the equilibrium constant, times the rate at which the two products would rejoin if every collision of hard spheres 5 Å across did so, and at most kT/h. A barrier to rejoining, a change of spin or the need to line up makes the real rate lower, perhaps by powers of ten. It's the forward rate alone, in the high-pressure limit, so a small molecule at a reactor's pressure can be far slower, and a surface far faster. The rates aren't checked against measurements, and an error of 10 kJ/mol changes one 8-fold at 300 °C. The methods share their entropies, whose error can be tenfold too, and isn't in the spread.", "200 °C": {"log10_of_the_rate_per_s": {"ωB97M-V": -22.4, "PBE0-D3(BJ)": -19.4, "r²SCAN-D4": -17.8, "ωB97M(2)": -21.5, "CCSD(T)": -20.6}, "spread_across_methods_in_powers_of_ten": 4.6, "in_ωB97M-V": {"set_by": "the products' parting", "ΔH_kJ_per_mol": 370, "log10_of_the_prefactor_of_exp(−ΔH/RT)_per_s": 18.5}}, "300 °C": {"log10_of_the_rate_per_s": {"ωB97M-V": -15.3, "PBE0-D3(BJ)": -12.7, "r²SCAN-D4": -11.4, "ωB97M(2)": -14.5, "CCSD(T)": -13.7}, "spread_across_methods_in_powers_of_ten": 3.8, "in_ωB97M-V": {"set_by": "the products' parting", "ΔH_kJ_per_mol": 370, "log10_of_the_prefactor_of_exp(−ΔH/RT)_per_s": 18.4}}, "400 °C": {"log10_of_the_rate_per_s": {"ωB97M-V": -10.3, "PBE0-D3(BJ)": -8.1, "r²SCAN-D4": -7.0, "ωB97M(2)": -9.6, "CCSD(T)": -9.0}, "spread_across_methods_in_powers_of_ten": 3.3, "in_ωB97M-V": {"set_by": "the products' parting", "ΔH_kJ_per_mol": 369, "log10_of_the_prefactor_of_exp(−ΔH/RT)_per_s": 18.4}}}, "species": [{"species": "AlMe2(Me-amd)", "name": "(N,N'-dimethylacetamidinato)dimethylaluminium", "formula": "C6H15AlN2", "spin": "singlet", "starts_relaxed": {"by the learned potential": 24, "by DFT, until clearly higher": 1}, "in_PBE0-D3(BJ)": {"bonds_to_the_centre": [{"ligand": "Me", "count": 2, "distances_Å": {"Al–C": 1.963}, "bond_order": 0.79, "relaxed_force_constant_N_per_m": 222, "ligand's_intrinsic_charge_e": -0.42}, {"ligand": "Me-amd", "count": 1, "binds": "by 2 of its 2 possible donor atoms", "distances_Å": {"Al–N": [1.939, 1.943]}, "sum_of_those_bonds'_orders": 0.98, "ligand's_intrinsic_charge_e": -0.32}], "angles_degrees": {"C–Al–C": [120], "C–Al–N": [114], "N–Al–N": [69]}, "centre's_charge_e": {"intrinsic": 1.16, "Bader": 2.39}, "dipole_moment_D": 3.95, "highest_filled_level_eV": -6.21, "orbital_gap_eV": 5.8, "zero_point_energy_kJ_per_mol": 532.6, "entropy_at_298_K_J_per_mol_K": 480, "strongest_harmonic_infrared_bands_[cm⁻¹,km/mol]": [[701, 133], [728, 150], [1440, 140], [1605, 448], [3004, 182]], "atoms_Å": "Al 0.000 0.000 0.000; C 0.819 -1.537 0.906; H 1.559 -1.223 1.649; H 0.073 -2.132 1.444; H 1.325 -2.207 0.205; C -0.959 1.360 1.041; H -0.309 1.831 1.787; H -1.360 2.158 0.410; H -1.799 0.927 1.593; C 2.219 1.450 -1.846; N 1.048 0.712 -1.473; C 0.177 0.214 -2.337; C 0.266 0.332 -3.820; N -0.808 -0.418 -1.713; C -1.887 -1.059 -2.403; H 2.748 1.753 -0.942; H 2.919 0.858 -2.447; H 1.984 2.364 -2.403; H -0.620 0.838 -4.207; H 0.290 -0.663 -4.270; H 1.151 0.881 -4.131; H -2.466 -0.361 -3.019; H -1.548 -1.874 -3.053; H -2.571 -1.490 -1.673"}}, {"species": "AlMe(Me-amd)", "name": "(N,N'-dimethylacetamidinato)(methyl)aluminium", "formula": "C5H12AlN2", "spin": "doublet", "⟨S²⟩_in_ωB97M-V": 0.751, "starts_relaxed": {"by the learned potential": 24, "by DFT, until clearly higher": 1}, "in_PBE0-D3(BJ)": {"bonds_to_the_centre": [{"ligand": "Me", "count": 1, "distances_Å": {"Al–C": 1.971}, "bond_order": 0.84, "relaxed_force_constant_N_per_m": 208, "ligand's_intrinsic_charge_e": -0.4}, {"ligand": "Me-amd", "count": 1, "binds": "by 2 of its 2 possible donor atoms", "distances_Å": {"Al–N": [1.937, 1.94]}, "sum_of_those_bonds'_orders": 1.05, "ligand's_intrinsic_charge_e": -0.33}], "angles_degrees": {"C–Al–N": [116], "N–Al–N": [69]}, "centre's_charge_e": {"intrinsic": 0.72, "Bader": 1.65}, "centre's_intrinsic_spin_population": 0.85, "dipole_moment_D": 3.98, "highest_filled_level_eV": -4.13, "orbital_gap_eV": 3.12, "zero_point_energy_kJ_per_mol": 438.4, "entropy_at_298_K_J_per_mol_K": 446, "strongest_harmonic_infrared_bands_[cm⁻¹,km/mol]": [[635, 61], [663, 64], [1437, 126], [1586, 300], [3007, 181]], "atoms_Å": "Al 0.000 0.000 0.000; C -0.998 1.401 -0.962; H -2.053 1.123 -1.052; H -0.602 1.558 -1.969; H -0.944 2.362 -0.444; C -0.396 -2.888 -1.368; N -0.505 -1.827 -0.410; C -0.990 -1.974 0.815; C -1.492 -3.248 1.401; N -0.928 -0.829 1.484; C -1.328 -0.694 2.854; H -1.371 -3.305 -1.643; H 0.239 -3.712 -1.021; H 0.055 -2.494 -2.278; H -1.581 -4.029 0.650; H -0.807 -3.590 2.182; H -2.464 -3.092 1.871; H -1.165 0.335 3.172; H -0.755 -1.340 3.529; H -2.391 -0.917 2.999"}}, {"species": "Me", "name": "methyl radical", "formula": "CH3", "smiles": "[CH3]", "spin": "doublet", "⟨S²⟩_in_ωB97M-V": 0.753}], "run_times": ["search over shapes, conformers and spins, with the learned potential OrbMol-v2, 3 runs (4 to 24 atoms): 14 to 135 s each on 4 vCPUs (AMD EPYC, Intel Xeon).", "PBE0-D3(BJ) relaxations and vibrations, in the DFT code, 2 runs (20 to 24 atoms): 202 to 277 s each on 8 vCPUs (AMD EPYC).", "single points in four functionals, with PBE0's charges and bond orders, in the DFT code, 2 runs (20 to 24 atoms): 96 to 188 s each on 8 vCPUs (AMD EPYC).", "PBE0-D3(BJ) relaxations and vibrations, in the DFT code (4 atoms): 14 s on 4 vCPUs (Intel Xeon).", "single points in four functionals, with PBE0's charges and bond orders, in the DFT code (4 atoms): 15 s on 4 vCPUs (AMD EPYC).", "CCSD(T) in a triple-zeta basis, and MP2 in a quadruple-zeta one, in the DFT code, 2 runs (20 to 24 atoms): 434 to 902 s each on 32 vCPUs (AMD EPYC).", "CCSD(T) in a triple-zeta basis, and MP2 in a quadruple-zeta one, in the DFT code, in which at least one calculation stopped for want of memory (20 atoms): 170 s on 16 vCPUs (AMD EPYC).", "CCSD(T) in a triple-zeta basis, and MP2 in a quadruple-zeta one, in the DFT code (4 atoms): 4 s on 4 vCPUs (AMD EPYC).", "PBE0-D3(BJ) single points of the two unrelaxed fragments, in the DFT code (20 atoms): 8 s on 8 vCPUs (Intel Xeon)."]}